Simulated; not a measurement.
{"formula": "In4As3P", "space_group": "P-43m", "property": "point defect", "of": {"defect": "interstitial P"}, "method": {"name": "HSE06 supercell at one k-point, with the atoms relaxed from where r²SCAN+rVV10 left them after a search in PBEsol, and corrected for its size, with r²SCAN+rVV10's changes of energy in a larger supercell of 96 atoms", "program": "VASP 6.6.1, with our DFT code for the band gap and the permittivities, and pydefect 0.10.1 for the correction", "known_error": "This sort of defect wasn't checked systematically, but donors' levels deeper than 0.1 eV were 0.3 eV from measured ones on average, and anion vacancies' 0.5 eV; those tests had no larger supercell and no relaxation in the hybrid."}, "notes": ["Charges from +3 to −3 were calculated, in a supercell of 48 atoms whose images lie 10.4 Å apart. There, at one mean-value k-point, away from Γ, VASP relaxed 39 defect structures with PBEsol, and then, with r²SCAN+rVV10, the best at each charge that the defect held. A relaxation stops, often at its first step in the second functional, once it is predicted to gain under 4 meV more in the first or 8 meV in the second, and that gain is counted. One that runs out of steps may have up to 50 meV left. The size correction (after Kumagai and Oba) uses a static permittivity of 13.9, from our DFT code's perturbation theory with r²SCAN. That functional gives this crystal a direct gap of only 0.37 eV, so the permittivity is a rough one, from a coarse k-mesh that avoids the points of high symmetry.", "A shallow level's depth isn't the hybrid's own, since the model takes its mass and permittivity from the study in r²SCAN."], "caution": "Some of these results are doubtful; see the notes after them.", "structure": {"cell": {"a": 6.032}, "sites": [["In", "4e", 0.246, 0.246, 0.246], ["As", "3c", 0, 0.5, 0.5], ["P", "1a", 0, 0, 0]], "relaxed_in": "r²SCAN+rVV10", "starting_structure": "an ordered model of a disordered alloy, made by putting other elements into a structure from the Materials Project or the Crystallography Open Database and relaxing it with the learned potential PET-OMat"}, "values": {"host_band_gap_eV": 0.65, "stable_charges": [1, 0], "transition_levels": [{"charges": "+1/0", "above_valence_band_eV": 0.65, "below_conduction_band_eV": 0.0, "kind": "shallow donor"}]}, "ground_state": {"method": "r²SCAN+rVV10", "program": "our DFT code", "energy_above_hull_meV_per_atom": 3, "magnetic_order": "none"}, "notes_on_the_results": {"notes": ["VASP then relaxed the perfect cell and seven of the defect's structures in HSE06, on the same lattice but without dispersion forces. The perfect cell's atoms hardly moved. The valence-band top is the perfect cell's highest level, moved by r²SCAN's step from its k-point to the true top, and the gap of 0.7 eV is HSE06's by our DFT code.", "With r²SCAN+rVV10, VASP also relaxed the states that are stable or nearly so in a larger supercell, of 96 atoms whose images lie 14.8 Å apart, and corrected them likewise. That changed their energies by +0.07 eV at +2, +0.02 eV at +1, +0.12 eV at 0 and +0.06 eV at −1. HSE06 wasn't run in that cell, and its energies at those charges are given the same changes. A still larger cell might move a level by up to as much again, either way.", "As the Fermi level rises through the gap, the defect's charge goes from +1 to 0. (+1/0) is shallow: no deeper state of its electron was found, and a hydrogen-like model with a calculated band mass of 0.056 free-electron masses binds it by under 0.01 eV. No negative state was found to be stable in the gap (though the crossing (+1/−1) lies only 0.21 eV inside the conduction band).", "Counting from the valence-band top, the study from r²SCAN+rVV10's energies, in the same gap, has (+1/0) at 0.60 eV.", "At a charge of +1, it has 2 As at 2.32 to 2.35 Å and 1 In at 2.44 Å, and one In atom has moved 0.9 Å away from it.", "At a charge of +3 it can rearrange, but the best such structure that was found misses being stable by 0.15 eV where it comes nearest: it has 1 P at 2.42 Å and 3 As at 2.49 to 2.52 Å.", "The defect's own relaxation in HSE06 gained 0.02 eV at +3, 0.01 eV at +2, 0.02 eV at +1, 0.01 eV at 0, 0.02 eV at −1, 0.03 eV at −2 and 0.11 eV at −3.", "Only its likeliest places were calculated, so a lower one may have been missed. With so narrow a gap in r²SCAN the bands are far from parabolic, so the band mass is rough, and so is a shallow level's depth. Only the nearest neighbours are listed, so longer bonds may be left out.", "Another form of this crystal is 1 meV per atom lower, so this one may be unstable to a distortion that this supercell can't hold.", "The remaining notes are on the crystal's structure and ground state.", "In r²SCAN+rVV10, a gap as narrow as this crystal's is often half the real one, or less."]}, "run_times": {"this_property": ["Our DFT code, r²SCAN single point, 2 runs (8 atoms): 6 s (54 k-points) and 9 s (256 k-points) on 4 vCPUs (AMD EPYC).", "Our DFT code, r²SCAN single point with band energies, 4 runs (8 atoms, 5×5×5 k-mesh): from 6 s (bands at 2 k-points) to 11 s (bands at 4 k-points) on 4 vCPUs (AMD EPYC), summing to 37 s.", "Our DFT code, HSE06 single point with band energies (8 atoms, 5×5×5 k-mesh, bands at 2 k-points): 53 s on 16 vCPUs (AMD EPYC).", "Our DFT code, r²SCAN DFPT permittivity and Born charges with their ground state (8 atoms, 54 k-points): 2.2 min on 4 vCPUs (AMD EPYC).", "Our DFT code, r²SCAN DFPT Γ-point phonons with their ground state (8 atoms, 54 k-points): 11 min on 4 vCPUs (AMD EPYC).", "pydefect, finite-size charge corrections, 53 runs: 1 to 3 s each on 4 vCPUs, summing to 1.9 min.", "Its runs, timed or not, include those on the perfect crystal, and the semilocal search for the defect's structures."]}}